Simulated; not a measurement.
{"formula": "AsS2", "space_group": "C2", "property": "piezoelectric response", "method": {"name": "r²SCAN+rVV10, from the Berry phases and stresses of strained cells, the Born charges and the vibrations at Γ, at 0 K, with the response to a field in r²SCAN", "program": "dft", "known_error": "In our tests of r²SCAN on three crystals like wurtzite, d₃₃ was 2 to 20% from the measured one, and a soft crystal's coefficients, or those whose electrons' and atoms' parts largely cancel, can be much further off."}, "notes": ["The coefficients are the independent ones of one domain, in Voigt's notation, with x along a and y in the plane of a and b. e is for a held strain, and d for a free crystal. Both change sign in the inverted crystal.", "The remaining notes are on the crystal's structure and ground state.", "The gap in r²SCAN+rVV10 is typically 20 to 30% too narrow, by our tests."], "values": {"largest_longitudinal_e_C_per_m2": 1.02, "largest_longitudinal_d_pC_per_N": 44.1, "largest_shear_d_pC_per_N": 45.6, "size_of_hydrostatic_d_pC_per_N": 33.7, "largest_longitudinal_g_mV_m_per_N": 291, "largest_thickness_coupling_k2_percent": 25.9, "largest_shear_thickness_coupling_k2_percent": 17.3, "largest_clamped_film_e31f_C_per_m2": 0.68, "largest_harvesting_figure_GPa": 3.2, "e_C_per_m2": {"e14": 0.01, "e16": 0.15, "e21": 0.15, "e22": 1.02, "e23": 0.06, "e25": 0.04, "e34": -0.07, "e36": 0.01}, "d_pC_per_N": {"d14": 14.2, "d16": 10.5, "d21": -8.1, "d22": 44.1, "d23": -2.3, "d25": 12.4, "d34": -20.2, "d36": -3.5}, "elastic_constants_GPa": {"C11": 101, "C12": 22.6, "C13": 13.9, "C22": 27.7, "C23": 5.4, "C33": 22.9, "C44": 4.0, "C55": 4.8, "C66": 19.9, "C15": 0.9, "C25": -0.3, "C35": -0.8, "C46": -4.1}}, "structure": {"cell": {"a": 14.36, "b": 4.114, "c": 11.344, "beta": 122.79}, "sites": [["As", "4c", 0.1321, 0, 0.4415], ["As", "4c", 0.1837, 0.9013, 0.0598], ["S", "4c", 0.031, 0.2404, 0.9368], ["S", "4c", 0.0848, 0.3411, 0.5635], ["S", "4c", 0.1711, 0.7656, 0.8589], ["S", "4c", 0.207, 0.3655, 0.3583]], "relaxed_in": "r²SCAN+rVV10", "starting_structure": "a calculated one from the Open Quantum Materials Database"}, "ground_state": {"method": "r²SCAN+rVV10", "program": "dft", "energy_above_hull_meV_per_atom": 16, "magnetic_order": "none"}, "notes_on_the_results": {"notes": ["The longitudinal e is largest in size along b, at +1.02 C/m². Of that, +0.12 comes from the electrons with the atoms held, and +0.90 from the atoms' shifts.", "A plate's most nearly longitudinal thickness vibration has a coupling k² of up to 25.9%, with the plate's normal along b. Along it, the static permittivity with the cell held is 12.1, and the stiffness against stretching is 28 GPa. A shear thickness vibration's k² is up to 17.3%, with the normal along (x, y, z) = (0.49, 0.87, 0.00). Its motion is along (x, y, z) = (−0.63, 0.77, 0.04), with an e of 0.55 C/m² in size and a stiffness at zero field of 13.5 GPa. The static permittivity along that normal is 12.0.", "In a film that its substrate holds in the plane, the transverse coefficient e₃₁,f, which is the charge on its faces for a stretch in the plane, is up to 0.68 C/m² in size, with the film's normal along b. With that normal, e₃₁,f is −0.68 C/m² for a stretch along (x, y, z) = (1.00, 0.00, −0.09), against −0.13 for one across that. Of the −0.68, −0.39 comes from the electrons with the atoms held, and −0.29 from the atoms' shifts, to which the vibration at 161 cm⁻¹ (59% S and 41% As, by kinetic energy) gives −0.26. The harvesting figure e₃₁,f²/ε is up to 3.2 GPa, with the normal along b, where the film's relative permittivity is 16.4.", "In size, the largest longitudinal d is 44.1 pC/N, along b. The largest voltage coefficient g of a plate with electrodes on its faces, which is d over the free crystal's permittivity, both along its normal, is 291 mV m/N, along b. The largest shear coefficient of any cut is 45.6 pC/N in size, with the field along (x, y, z) = (−0.42, 0.83, 0.37), and the shear in a plane that contains the field. The hydrostatic coefficient, which is the polarisation that an equal pressure on all sides gives, is 33.7 pC/N in size. For a field along the polar axis, in whichever sense gives the larger result, the least of the three principal strain coefficients is −12.0 pC/N."]}, "run_times": {"this_property": ["r²SCAN+rVV10 finite-difference Γ-point phonons with their ground state (12 atoms, 81 k-points): 2.6 min on 16 vCPUs (AMD EPYC).", "r²SCAN DFPT permittivity and Born charges with their ground state (12 atoms, 81 k-points, further k-points of its own for the field's response): 47 s on 16 vCPUs (AMD EPYC).", "r²SCAN+rVV10 single point with Berry-phase polarisation, 9 runs (12 atoms, 6×6×6 k-mesh): 10 to 38 s each on 16 vCPUs, summing to 3.0 min.", "Together these used 1.7 vCPU-hours."]}}